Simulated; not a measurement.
{"formula": "Bi2MgMnO6", "space_group": "R3", "property": "infrared spectrum", "method": {"name": "r²SCAN+U (U = 1.7 eV on Mn), from the harmonic vibrations at Γ and the Born charges, with those charges from Berry phases, and with the electronic permittivity in HSE06", "program": "dft", "known_error": "In our tests of r²SCAN on 200 measured infrared and Raman lines of 41 crystals, half of the frequencies were within 1.6% and nine in ten within 7%, soft ones worst, but no intensity was compared with a measurement; none of those tests was on a magnet."}, "notes": ["In our tests HSE06's electronic permittivity was 5% below the measured one in MnO, and 7 to 25% below PBEsol+U's in four oxides.", "By symmetry, the optical modes are 9A + 9E, seen in both Raman and infrared spectra.", "Only a few kinds of bond are examined in naming a mode's motion, so it may also stretch others.", "The magnetic order has less symmetry than the atoms, and the modes are averaged over its domains, so any splitting that it causes is left out.", "The lines are at their harmonic, transverse frequencies. Stability away from Γ wasn't calculated. Intensities are areas, averaged over directions and for a mole of the formula as it's written. A relative one has the largest as 100. Brackets give the direction of the field that is absorbed. Only the main shares of the kinetic energy are given.", "r²SCAN can greatly overstate the polar distortion of a salt of Pb or Bi, and the frequencies and the static permittivity may then be well off.", "The values leave out spin–orbit coupling.", "The remaining notes are on the crystal's structure and ground state.", "In our tests on oxides, the gap in r²SCAN with a U missed measured ones by 0.5 eV on average, and was about as often too wide as too narrow.", "r²SCAN+U can choose the wrong magnetic order, or give one to a crystal that really has none."], "caution": "Some of these results are doubtful; see the notes after them.", "values": {"infrared_active_lines": 18, "strongest_line_cm-1": 332, "its_intensity_km_per_mol": 1884, "total_intensity_km_per_mol": 10270, "highest_polar_longitudinal_frequency_cm-1": 684, "lines": [{"frequency_cm-1": 80, "symmetry": "E (⊥ c)", "relative_intensity": 23, "raman_active": true, "kinetic_energy": "Bi 85%"}, {"frequency_cm-1": 116, "symmetry": "A (∥ c)", "relative_intensity": 0, "raman_active": true, "kinetic_energy": "Bi 96%"}, {"frequency_cm-1": 137, "symmetry": "E (⊥ c)", "relative_intensity": 92, "raman_active": true, "kinetic_energy": "O 41%, Bi 40%"}, {"frequency_cm-1": 159, "symmetry": "A (∥ c)", "relative_intensity": 45, "raman_active": true, "kinetic_energy": "O 58%, Bi 22%, Mn 15%"}, {"frequency_cm-1": 245, "symmetry": "E (⊥ c)", "relative_intensity": 1, "raman_active": true, "kinetic_energy": "O 94%"}, {"frequency_cm-1": 252, "symmetry": "A (∥ c)", "relative_intensity": 0, "raman_active": true, "kinetic_energy": "O 81%"}, {"frequency_cm-1": 317, "symmetry": "A (∥ c)", "relative_intensity": 12, "raman_active": true, "kinetic_energy": "O 96%"}, {"frequency_cm-1": 332, "symmetry": "E (⊥ c)", "relative_intensity": 100, "raman_active": true, "kinetic_energy": "Mg 68%, O 29%", "motion": "stretches Mg–O"}, {"frequency_cm-1": 338, "symmetry": "A (∥ c)", "relative_intensity": 42, "raman_active": true, "kinetic_energy": "Mg 78%, O 20%", "motion": "stretches Mg–O"}, {"frequency_cm-1": 350, "symmetry": "E (⊥ c)", "relative_intensity": 13, "raman_active": true, "kinetic_energy": "O 94%"}, {"frequency_cm-1": 392, "symmetry": "E (⊥ c)", "relative_intensity": 9, "raman_active": true, "kinetic_energy": "O 96%"}, {"frequency_cm-1": 408, "symmetry": "E (⊥ c)", "relative_intensity": 58, "raman_active": true, "kinetic_energy": "Mn 49%, O 40%"}, {"frequency_cm-1": 425, "symmetry": "A (∥ c)", "relative_intensity": 35, "raman_active": true, "kinetic_energy": "Mn 50%, O 43%"}, {"frequency_cm-1": 457, "symmetry": "A (∥ c)", "relative_intensity": 6, "raman_active": true, "kinetic_energy": "O 98%"}, {"frequency_cm-1": 505, "symmetry": "E (⊥ c)", "relative_intensity": 18, "raman_active": true, "kinetic_energy": "O 90%", "motion": "stretches Mn–O"}, {"frequency_cm-1": 561, "symmetry": "A (∥ c)", "relative_intensity": 26, "raman_active": true, "kinetic_energy": "O 87%", "motion": "stretches Mn–O"}, {"frequency_cm-1": 567, "symmetry": "E (⊥ c)", "relative_intensity": 64, "raman_active": true, "kinetic_energy": "O 89%", "motion": "stretches Mn–O and Mg–O"}, {"frequency_cm-1": 682, "symmetry": "A (∥ c)", "relative_intensity": 0, "raman_active": true, "kinetic_energy": "O 99%", "motion": "stretches Mn–O and Mg–O"}]}, "structure": {"cell": {"a": 5.511, "c": 13.634}, "sites": [["Bi", "3a", 0, 0, 0], ["Bi", "3a", 0, 0, 0.4987], ["Mg", "3a", 0, 0, 0.225], ["Mn", "3a", 0, 0, 0.7172], ["O", "9b", 0.1075, 0.773, 0.789], ["O", "9b", 0.1162, 0.3635, 0.2947]], "relaxed_in": "r²SCAN+U (U = 1.7 eV on Mn)", "starting_structure": "a calculated one, made by putting other elements into a structure from the Materials Project or the Crystallography Open Database and relaxing it with the learned potential PET-OMat"}, "ground_state": {"method": "r²SCAN+U", "program": "dft", "energy_above_hull_meV_per_atom": 11, "magnetic_order": "antiferromagnetic"}, "notes_on_the_results": {"notes": ["The second strongest line, at 137 cm⁻¹, is 92% as strong as the strongest, so a small error could make them change places.", "The Born charges, as means over directions and each element's atoms, are 4.75 for Bi, 2.62 for Mg, 3.69 for Mn and −2.63 for O. A line's dipole needn't follow from the mean Born charges, since their principal values run from 3.61 to 5.31 for Bi and from −3.42 to −1.70 for O."]}, "run_times": {"this_property": ["r²SCAN+U finite-difference Γ-point phonons with their ground state (20 atoms, 64 k-points, spin-polarised): 11 min on 16 vCPUs (AMD EPYC).", "r²SCAN+U single point with Berry-phase polarisation, 61 runs (20 atoms, 144 k-points, spin-polarised): 24 to 84 s each on 16 vCPUs, summing to 39 min.", "HSE06 single point (20 atoms, 24 k-points, spin-polarised): 35 s on 16 vCPUs (AMD EPYC).", "HSE06 DFPT permittivity and Born charges with their ground state (20 atoms, 24 k-points, further k-points of its own for the field's response, spin-polarised): 13 min on 32 vCPUs (Intel Xeon).", "Together these used 21 vCPU-hours."]}}